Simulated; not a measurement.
{"formula": "AgIn2F7", "space_group": "R-3m", "property": "infrared spectrum", "method": {"name": "r²SCAN, from the harmonic vibrations at Γ and the Born charges", "program": "dft", "known_error": "In our tests of r²SCAN on 200 measured infrared and Raman lines of 41 crystals, half of the frequencies were within 1.6% and nine in ten within 7%, soft ones worst, but no intensity was compared with a measurement."}, "notes": ["By symmetry, the optical modes are 4A1g + 4Eg, seen in Raman spectra alone; and 5A2u + 5Eu, seen in infrared spectra alone.", "Only a few kinds of bond are examined in naming a mode's motion, so it may also stretch others.", "The lines are at their harmonic, transverse frequencies. Stability away from Γ wasn't calculated. Intensities are areas, averaged over directions and for a mole of the formula as it's written. A relative one has the largest as 100, and is null where symmetry forbids the line. Brackets give the direction of the field that is absorbed. Only the main shares of the kinetic energy are given.", "The remaining notes are on the crystal's structure and ground state.", "r²SCAN puts Cu's and Ag's filled d levels too high, so such a compound's gap is typically 1 to 2 eV too narrow, and can close."], "caution": "Some of these results are doubtful; see the notes after them.", "values": {"infrared_active_lines": 10, "strongest_line_cm-1": 151, "its_intensity_km_per_mol": 566, "total_intensity_km_per_mol": 2310, "highest_polar_longitudinal_frequency_cm-1": 619, "lines": [{"frequency_cm-1": 50, "symmetry": "Eg", "relative_intensity": null, "raman_active": true, "kinetic_energy": "In 79%, F 21%"}, {"frequency_cm-1": 67, "symmetry": "Eu (⊥ c)", "relative_intensity": 0, "raman_active": false, "kinetic_energy": "Ag 69%, In 24%"}, {"frequency_cm-1": 111, "symmetry": "A2u (∥ c)", "relative_intensity": 8, "raman_active": false, "kinetic_energy": "Ag 75%"}, {"frequency_cm-1": 151, "symmetry": "A1g", "relative_intensity": null, "raman_active": true, "kinetic_energy": "In 56%, F 44%"}, {"frequency_cm-1": 151, "symmetry": "Eu (⊥ c)", "relative_intensity": 100, "raman_active": false, "kinetic_energy": "F 84%, In 15%"}, {"frequency_cm-1": 166, "symmetry": "Eg", "relative_intensity": null, "raman_active": true, "kinetic_energy": "F 89%"}, {"frequency_cm-1": 191, "symmetry": "Eu (⊥ c)", "relative_intensity": 76, "raman_active": false, "kinetic_energy": "F 89%"}, {"frequency_cm-1": 247, "symmetry": "A1g", "relative_intensity": null, "raman_active": true, "kinetic_energy": "F 100%"}, {"frequency_cm-1": 247, "symmetry": "A2u (∥ c)", "relative_intensity": 0, "raman_active": false, "kinetic_energy": "F 100%"}, {"frequency_cm-1": 263, "symmetry": "A2u (∥ c)", "relative_intensity": 34, "raman_active": false, "kinetic_energy": "F 72%, In 26%"}, {"frequency_cm-1": 272, "symmetry": "Eg", "relative_intensity": null, "raman_active": true, "kinetic_energy": "F 89%", "motion": "stretches In–F"}, {"frequency_cm-1": 281, "symmetry": "Eu (⊥ c)", "relative_intensity": 95, "raman_active": false, "kinetic_energy": "F 91%", "motion": "stretches In–F"}, {"frequency_cm-1": 310, "symmetry": "A1g", "relative_intensity": null, "raman_active": true, "kinetic_energy": "F 75%, In 25%"}, {"frequency_cm-1": 432, "symmetry": "Eg", "relative_intensity": null, "raman_active": true, "kinetic_energy": "F 100%", "motion": "stretches In–F"}, {"frequency_cm-1": 432, "symmetry": "Eu (⊥ c)", "relative_intensity": 0, "raman_active": false, "kinetic_energy": "F 100%", "motion": "stretches In–F"}, {"frequency_cm-1": 446, "symmetry": "A2u (∥ c)", "relative_intensity": 51, "raman_active": false, "kinetic_energy": "F 90%", "motion": "stretches In–F"}, {"frequency_cm-1": 501, "symmetry": "A1g", "relative_intensity": null, "raman_active": true, "kinetic_energy": "F 81%, In 19%", "motion": "stretches In–F"}, {"frequency_cm-1": 575, "symmetry": "A2u (∥ c)", "relative_intensity": 43, "raman_active": false, "kinetic_energy": "F 95%", "motion": "stretches In–F"}]}, "structure": {"cell": {"a": 3.807, "c": 31.764}, "sites": [["Ag", "3a", 0, 0, 0], ["In", "6c", 0, 0, 0.435], ["F", "3b", 0, 0, 0.5], ["F", "6c", 0, 0, 0.0862], ["F", "6c", 0, 0, 0.2164], ["F", "6c", 0, 0, 0.3705]], "relaxed_in": "r²SCAN", "starting_structure": "a calculated one from the Alexandria database"}, "ground_state": {"method": "r²SCAN", "program": "dft", "energy_above_hull_meV_per_atom": 52, "magnetic_order": "none"}, "notes_on_the_results": {"notes": ["The second strongest line, at 281 cm⁻¹, is 95% as strong as the strongest, so a small error could make them change places.", "The Born charges, as means over directions and each element's atoms, are 1.36 for Ag, 3.47 for In and −1.19 for F. A line's dipole needn't follow from the mean Born charges, since their principal values run from −2.15 to −0.71 for F."]}, "run_times": {"this_property": ["r²SCAN DFPT Γ-point phonons, permittivity and Born charges with their ground state (10 atoms, 169 k-points, further k-points of its own for the field's response): 59 s on 16 vCPUs (Intel Xeon)."]}}